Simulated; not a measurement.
{"formula": "Co3Rh2Ir4", "space_group": "C2/m", "property": "relaxed structure and formation energy", "method": {"name": "r²SCAN", "program": "dft", "known_error": "On magnetic metals in our tests, it missed measured formation enthalpies by 0.08 eV per atom and volumes by 2% on average. Its competing phases and elements may have used any of our builds. Put on one zero, their energies agreed within 0.13 meV per atom in nine of ten, but about one magnetic run in fifty ended in another state."}, "notes": ["A learned potential took the relaxation's first steps, and DFT finished it. No distortion of lower symmetry was looked for, except any that an order of spins or orbitals brings, so the crystal may be unstable against one.", "The values with spin–orbit coupling rest on a further run, with no atom moved and the spins started along c. All the others leave it out.", "The hull is built from a list of measured and predicted phases of these elements, in the same method. Most of those were relaxed by a learned potential and then loosely by DFT, which in a few left the potential's cell as it was.", "In our tests the cohesive energies of 22 transition metals missed by 0.4 eV per atom on average, and a compound carries its elements' errors in proportion.", "The states at the Fermi level are averaged over about 0.1 eV.", "A label such as Co1 counts that element's sites, in the structure's order.", "The formation energy is relative to ferromagnetic fcc Co (lower in r²SCAN than its usual form), fcc Rh and fcc Ir.", "Our list of phases has no other structure of this formula, so none was compared.", "r²SCAN puts the magnetic metals Cr, Fe and Co too low in energy beside many of their compounds, so one that has been made can seem unstable, most of all where that element is among its competing phases. In our tests, the formation energies of CoSb, Co₂P, Zr₂Co, HfCo₂, FeGe, FeSi and Cr₃Si lay about 0.1 to 0.2 eV per atom above measured ones, but those of Pt's alloys with Cr or Fe (CrPt₃, FePt, FePt₃ and Fe₃Pt) lay about as far below.", "r²SCAN can give a metal moments that are too large, or that the real one lacks, and can choose the wrong order."], "values": {"formation_energy_eV_per_atom": 0.024, "energy_above_hull_meV_per_atom": 42, "cohesive_energy_eV_per_atom": 5.93, "band_gap_eV": 0.0, "states_at_fermi_level_per_eV_per_atom": 0.97, "unenhanced_sommerfeld_coefficient_mJ_per_K2_per_mol_of_atoms": 2.29, "density_g_per_cm3": 16.16, "volume_Å3_per_atom": 13.15, "magnetic_order": "ferromagnetic", "kind_of_order_is_decided_in_this_method": true, "net_moment_μB_per_formula_unit": 7.3, "formation_energy_with_spin_orbit_eV_per_atom": 0.016, "band_gap_with_spin_orbit_eV": 0.0, "states_at_fermi_level_with_spin_orbit_per_eV_per_atom": 0.99, "dimensions_of_bonding": 3, "is_polar": false, "nearest_neighbours_Å": {"Co–Co": 2.51, "Co–Ir": 2.55, "Ir–Ir": 2.63, "Co–Rh": 2.64}, "neighbours": {"Co1": "6 Ir (4 at 2.63 and 2 at 2.66 Å), 4 Rh at 2.67 Å and 2 Co at 2.68 Å [cuboctahedron]", "Co2": "5 Co (2 at 2.51, 2 at 2.68 and 1 at 2.75 Å), 5 Ir (2 at 2.55, 2 at 2.61 and 1 at 2.65 Å) and 2 Rh at 2.64 Å [cuboctahedron]", "Rh": "4 Co (2 at 2.64 and 2 at 2.67 Å), 6 Ir (1 at 2.65, 2 at 2.67 and 3 at 2.68 Å) and 2 Rh at 2.68 Å [cuboctahedron]", "Ir1": "6 Ir (2 at 2.63, 2 at 2.68 and 2 at 2.72 Å), 3 Co (2 at 2.63 and 1 at 2.66 Å) and 3 Rh (1 at 2.65 and 2 at 2.68 Å) [cuboctahedron]", "Ir2": "5 Co (2 at 2.55, 2 at 2.61 and 1 at 2.65 Å), 3 Rh (2 at 2.67 and 1 at 2.68 Å) and 4 Ir (2 at 2.68 and 2 at 2.72 Å) [cuboctahedron]"}, "lowest_mixture_of_other_formulas": [{"formula": "RhIr2", "space_group": "Immm", "share_of_atoms": 0.667, "formation_energy_eV_per_atom": -0.027, "structure_is_from": "Alexandria"}, {"formula": "Co", "share_of_atoms": 0.333}], "energy_above_that_mixture_meV_per_atom": 42}, "structure": {"cell": {"a": 8.794, "b": 2.678, "c": 10.903, "beta": 112.82}, "sites": [["Co", "2a", 0, 0, 0], ["Co", "4i", 0.1198, 0, 0.4484], ["Rh", "4i", 0.4374, 0, 0.7741], ["Ir", "4i", 0.2222, 0, 0.8894], ["Ir", "4i", 0.3445, 0, 0.3427]], "relaxed_in": "r²SCAN", "before_relaxation": {"source": "a calculated one from the Alexandria database", "space_group": "C2/m", "cell": {"a": 8.824, "b": 2.698, "c": 10.931, "beta": 112.31}, "sites": [["Co", "2a", 0, 0, 0], ["Co", "4i", 0.1156, 0, 0.4481], ["Rh", "4i", 0.4408, 0, 0.7742], ["Ir", "4i", 0.2241, 0, 0.8898], ["Ir", "4i", 0.3412, 0, 0.3435]]}}, "run_times": {"relaxation_and_ground_state": ["The learned potential PET-OMat, first guess at the structure, which DFT may not use (9 atoms): 7 s on 4 vCPUs (Intel Xeon).", "r²SCAN single point, 2 runs (9 atoms): 13 s (80 k-points, spin-polarised) and 15 s (320 k-points, light settings) on 4 vCPUs (AMD EPYC).", "r²SCAN single point, 21 runs (spin-polarised): from 9 s (9 atoms, 320 k-points, light settings) to 93 s (36 atoms, 240 k-points) on 16 vCPUs (AMD EPYC), summing to 10 min.", "r²SCAN relaxation, 4 runs (spin-polarised): from 23 s (9 atoms, 405 k-points, 5 steps) to 98 s (36 atoms, 135 k-points, 5 steps) on 16 vCPUs (AMD EPYC), summing to 3.5 min.", "r²SCAN single point with band energies (9 atoms, 960 k-points, bands at 464 k-points, spin-polarised): 60 s on 16 vCPUs (AMD EPYC).", "r²SCAN single point with density of states (9 atoms, 225 k-points, 1,800-point k-mesh for the density of states, spin-polarised): 26 s on 16 vCPUs (AMD EPYC).", "r²SCAN+SOC single point with density of states (9 atoms, 225 k-points, 1,800-point k-mesh for the density of states): 84 s on 16 vCPUs (AMD EPYC).", "Together these used 4.4 vCPU-hours."]}}